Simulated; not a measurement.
{"formula": "YPt4Au", "space_group": "F-43m", "property": "electron–phonon coupling and superconductivity", "method": {"name": "Harmonic phonons and their coupling to the electrons by linear response in PBEsol, with spin–orbit coupling, and then the isotropic Eliashberg equations, with an assumed μ* of 0.13, the conventional value (arXiv:cond-mat/9604124), which we take at the phonons' root mean square energy", "program": "dft", "known_error": "In our tests on 11 heavy superconductors it gave 0.4 to 3.4 times the measured transition temperatures, and typically 0.8 times."}, "notes": ["The mesh of phonons stands for a supercell 13 Å wide. The electrons' smearing of 0.4 eV, with which the phonons were calculated, can hide a weak charge-density wave. For the sums over the Fermi surface, the phonons and their coupling were interpolated onto a much denser mesh.", "Our own script gets the gap at 0 K, which is Δ and not 2Δ, from the isotropic transition by Mitrović's fit, the coherence length from that gap, and the penetration depth from λ and the plasma energy, as means over directions for a crystal without defects.", "It's in PBEsol since we don't run r²SCAN's linear response with spin–orbit coupling."], "caution": "Some of these results are doubtful; see the notes after them.", "structure": {"cell": {"a": 7.518}, "sites": [["Y", "4a", 0, 0, 0], ["Pt", "16e", 0.6245, 0.6245, 0.6245], ["Au", "4c", 0.25, 0.25, 0.25]], "relaxed_in": "r²SCAN", "starting_structure": "a calculated one from the Alexandria database"}, "values": {"electron_phonon_coupling_lambda": 0.73, "lambda_by_the_element_that_moves": {"Y": 0.05, "Pt": 0.6, "Au": 0.08}, "three_lowest_branches_share_of_lambda_percent": 53, "most_strongly_coupled_share_of_the_zone_that_gives_half_of_lambda_percent": 41, "superconducting_temperature_K": 1.9, "superconducting_temperature_at_other_mu_star_K": {"0.10": 2.6, "0.16": 1.4}, "superconducting_temperature_anisotropic_K": 2.0, "superconducting_temperature_by_mcmillans_formula_K": 2.2, "superconducting_temperature_by_allen_and_dynes_formula_K": 2.3, "superconducting_gap_meV": 0.3, "gap_spread_percent": 31, "london_penetration_depth_nm": 59, "coherence_length_nm": 190, "sommerfeld_coefficient_with_phonon_enhancement_mJ_per_K2_per_mol_of_formula_units": 15, "states_of_both_spins_at_fermi_level_per_eV_per_atom": 0.61, "plasma_energy_eV": 4.4, "root_mean_square_fermi_speed_1e6_m_per_s": 0.46, "coupling_weighted_logarithmic_mean_phonon_energy_meV": 6.3, "coupling_weighted_root_mean_square_phonon_energy_meV": 9.8, "lambda_times_mean_square_phonon_energy_meV2": 69, "phonon_energy_below_which_half_of_lambda_lies_meV": 5.8, "highest_phonon_energy_meV": 32}, "ground_state": {"method": "r²SCAN", "program": "dft", "energy_above_hull_meV_per_atom": 0, "magnetic_order": "none"}, "notes_on_the_results": {"notes": ["The values aren't for the structure given, but for the one to which it relaxes again in PBEsol without spin–orbit coupling, where its volume is 2.1% smaller.", "The anisotropic transition temperature is from equations that let the gap vary over the Fermi surface, and follow the density of states away from the Fermi level. At a quarter of that temperature, the middle 90% of the states at the Fermi level have gaps of 0.27 to 0.36 meV, a spread of 31% of their mean.", "With an eighth of the points on the mesh for the Fermi surface, λ comes out within 1%, and the transition within 0.1 K. The full mesh's density of states is within 3% of the converged one. The phonons' own mesh wasn't refined. At q = (0.5, 0.5, 0.5) in the reciprocal axes of the cell that is given, where a distortion would double the primitive cell, the phonons are merely interpolated, so an instability there could be missed. Correcting the interpolated phonons on a finer mesh of k-points moves λ by an estimated 16%, so it is rougher than usual.", "The remaining notes are on the crystal's structure and ground state.", "Spin–orbit coupling takes the ground state's density of states at the Fermi level from 0.47 to 0.57 per eV per atom."]}, "run_times": {"this_property": ["PBEsol single point, 2 runs (6 atoms): 5 s (5×5×5 k-mesh) and 17 s (1,024 k-points) on 4 vCPUs (Intel Xeon).", "PBEsol relaxation (6 atoms, 7×7×7 k-mesh, 5 steps): 10 s on 4 vCPUs (Intel Xeon).", "PBEsol+SOC DFPT electron–phonon coupling with its ground state, Boltzmann resistivity and Eliashberg equations (6 atoms, 432 k-points, 16-point q-mesh, 8,192-point fine k- and q-mesh): 38 min on 60 vCPUs (Intel Xeon).", "Together these used 38 vCPU-hours."]}}